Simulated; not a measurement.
{"formula": "YbB6", "space_group": "Pm-3m", "property": "sound speeds, the Debye temperature, and rough estimates of the thermal conductivity", "method": {"name": "Christoffel's equation for sound, starting from the crystal as relaxed in SCAN", "program": "VASP 6.6.1", "run_in": "SCAN", "by_quantity": ["Debye temperature, longitudinal speed of sound, transverse speed of sound: SCAN, from the elastic constants"], "in_general": "The elastic constants, from strained cells in the ground state's own method, give the speeds and the Debye temperature. Cahill's model gives the conductivity of a glass, and Slack's formula a rough one for the crystal, with no scattering calculated and the anharmonicity guessed from Poisson's ratio. In our test on 51 measured crystals, with r²SCAN's elastic constants, Slack's was typically off by a factor of 2.6, either way. The ground state's own program gives the stresses. Our own scripts fit the elastic constants to them, and apply the published formulas."}, "values": {"longitudinal_sound_speed_of_a_polycrystal_in_km/s": 7.0, "shear_sound_speed_of_a_polycrystal_in_km/s": 3.93, "Debye_mean_of_the_sound_speeds_in_km/s": 3.98, "highest_sound_speed_in_any_direction_in_km/s": 9.08, "lowest_sound_speed_in_any_direction_in_km/s": 2.64, "acoustic_impedance_of_a_polycrystal_in_MRayl": 40.2, "Debye_temperature_from_the_elastic_constants_in_K": 553, "least_lattice_thermal_conductivity_at_300_K_by_Cahill's_model_in_W/(m_K)": 1.41, "lattice_thermal_conductivity_at_300_K_by_Slack's_formula_in_W/(m_K)": null}, "structure": {"cell": {"a": 4.097}, "sites": [["Yb", "1a", 0, 0, 0], ["B", "6f", 0.2002, 0.5, 0.5]], "relaxed_in": "SCAN", "starting_structure": "a calculated one from the Materials Project"}, "notes_on_the_results": {"notes": ["Sound, from the elastic constants by VASP's SCAN: in a polycrystal 7.00 km/s lengthwise and 3.93 in shear, from a bulk modulus of 163 GPa, a shear modulus of 88.6 GPa and a density of 5.74 g/cm³. Its acoustic impedance is 40.2 MRayl.", "The three waves' speeds in km/s are 9.08, 2.64 and 2.64 along a. Over all directions they range from 2.64 to 9.08.", "Debye temperature: 553 K, from a mean speed of 3.98 km/s, which is over the single crystal's directions and weights the slowest waves most.", "Cahill's model gives 1.41 W/(m K) at 300 K for the conductivity that its lattice would have as a glass, which is roughly the least that it could have.", "In SCAN it is a metal, whose electrons carry and scatter heat, so Slack's estimate is left out."]}, "run_times": {"this_calculation": ["The learned potential PET-OMat, finite-difference Hessian to precondition DFT's relaxation, 2 runs (7 atoms): 7 to 8 s each on 4 vCPUs (Intel Xeon).", "VASP, SCAN relaxation in a fixed cell for the elastic constants, 2 runs (7 atoms, 17×17×17 k-mesh, 4 steps): 19 to 23 min each on 16 vCPUs (AMD EPYC).", "Together these used 11 vCPU-hours."]}}